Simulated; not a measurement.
{"formula": "CuAuGa", "space_group": "I4mm", "property": "Mössbauer parameters", "of": {"nucleus": "197Au"}, "method": {"name": "r²SCAN", "program": "dft", "known_error": "Those of linear gold(I) were 11 to 38% too small, and those of square-planar gold(III) up to 1.9 mm/s off, most of all where the measured one is near zero."}, "notes": ["Spin–orbit coupling is left out, which can move the gradients at and beside Au. In our tests it moved some heavy elements' by next to nothing, and Bi's in Bi₂Se₃ by over half.", "The line was fitted to shifts from −1.47 to +2.45 mm/s, so one outside that range may be further off."], "structure": {"cell": {"a": 3.332, "c": 8.079}, "sites": [["Cu", "2a", 0, 0, 0], ["Au", "2a", 0, 0, 0.3326], ["Ga", "2a", 0, 0, 0.6596]], "relaxed_in": "r²SCAN", "starting_structure": "a calculated one from the Alexandria database"}, "values": {"sites": {"Au": {"isomer_shift_mm_per_s": null, "quadrupole_splitting_mm_per_s": -2.13, "Vzz_1e21_V_per_m2": -20.1, "asymmetry": 0, "Vzz_axis": "along c (along its bonds to Cu and Ga)"}}}, "ground_state": {"method": "r²SCAN", "program": "dft", "energy_above_hull_meV_per_atom": 63, "magnetic_order": "none"}, "notes_on_the_results": {"notes": ["The parameters are for atoms at rest. Velocities are for the γ ray of 77.3 keV. The splitting has the sign of eQVzz, for the ground level's tabulated quadrupole moment Q of +547 mb (Stone, IAEA, INDC(NDS)-0833, 2021).", "At Au the isomer shift comes out as +2.58 mm/s.", "By Löwdin's projections in the DFT code, Au's d orbitals hold 9.63 electrons, and dxy + dx²−y² − (dxz + dyz)/2 − dz² is +0.02, with z along the axis of Vzz. These counts move charge from anions to cations, so they compare only between sites with like neighbours, and to about 0.03 electron. A positive imbalance makes Vzz more positive, but uneven p orbitals, which aren't counted, often outweigh it.", "The isomer shift is against a source in Pt, from the density at the nucleus by a straight line that is fitted to the measured shifts of 12 sites. It misses those by nearly a fifth of their range, so the shift isn't given as a value."]}, "run_times": {"this_property": ["r²SCAN single point with electric field gradients (3 atoms, 23,328 k-points): 2.3 min on 4 vCPUs (Intel Xeon).", "r²SCAN single point with electric field gradients on a coarser k-mesh as a check (3 atoms, 9,000 k-points): 19 s on 4 vCPUs (Intel Xeon).", "r²SCAN single point (3 atoms, 4,608 k-points): 28 s on 4 vCPUs (AMD EPYC).", "Together these used 12 vCPU-minutes."]}}